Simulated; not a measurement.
{"formula": "CuAlTe2", "space_group": "I-42d", "property": "relaxed structure and ground state", "method": {"name": "PBEsol", "program": "dft", "in_general": "The crystal is relaxed with density functional theory in a plane-wave PAW code, using PBEsol, a GGA functional, with spin. DFT starts from a learned potential's guess (PET-MAD or PET-OMat) where that lies near the starting structure, and from the starting structure too where the guess goes far. A few collinear magnetic orders are tried wherever a moment survives, and the relaxation keeps the starting symmetry unless such an order lowers it. All this is at 0 K, for perfectly ordered crystals, without zero-point energy, spin–orbit coupling, a Hubbard U or long-range dispersion forces.", "caveats": ["Spin–orbit coupling, which is left out, may narrow this gap. In our tests on 257 tellurides, pooled over methods from PBE and r²SCAN to hybrids and G₀W₀, it took 0.2 eV off the gap in the median, and up to 0.6."]}, "structure": {"cell": {"a": 5.994, "c": 11.948}, "sites": [["Cu", "4a", 0, 0, 0], ["Al", "4b", 0, 0, 0.5], ["Te", "8d", 0.2376, 0.25, 0.125]], "relaxed_in": "PBEsol", "starting_structure": "a calculated one from the Materials Project", "before_relaxation": {"space_group": "I-42d", "cell": {"a": 6.035, "c": 12.012}, "sites": [["Cu", "4a", 0, 0, 0], ["Al", "4b", 0, 0, 0.5], ["Te", "8d", 0.2416, 0.25, 0.125]]}}, "values": {"volume_Å3_per_atom": 26.83, "density_g_per_cm3": 5.35, "formation_energy_eV_per_atom": -0.288, "band_gap_eV": 1.14, "least_direct_gap_eV": 1.14, "magnetic_order": "none"}, "measured": ["Measured at an unlisted temperature: a = 5.976 Å and c = 11.804 Å (Hahn et al., Zeitschrift für anorganische und allgemeine Chemie 271, 153, 1953; COD 1542203). The relaxed volume is 1.8% larger. Only the cell is compared, since that entry's coordinates are uncertain."], "notes_on_the_results": {"notes": ["Relaxed CuAlTe₂: space group I-42d, 8 atoms in the primitive cell, 26.83 Å³ per atom, 5.35 g/cm³", "Neighbours: Cu has 4 Te at 2.55 Å [CuTe₄ tetrahedron]. Al has 4 Te at 2.64 Å [AlTe₄ tetrahedron]. Te has 2 Cu at 2.55 Å and 2 Al at 2.64 Å.", "Formation energy: −0.288 eV per atom, from fcc Cu (space group Fm-3m), fcc Al (space group Fm-3m) and trigonal Te (space group P3_121).", "Magnetism: no moments survive from a start with parallel spins.", "Band gap (PBEsol): 1.14 eV, direct, at Γ. Spin–orbit coupling, which is left out, may narrow this gap. In our tests on 257 tellurides, pooled over methods from PBE and r²SCAN to hybrids and G₀W₀, it took 0.2 eV off the gap in the median, and up to 0.6."]}, "run_times": {"this_calculation": ["PBEsol single point, 2 runs (8 atoms): 7 s (75 k-points, spin-polarised) and 9 s (200 k-points) on 4 vCPUs (AMD EPYC).", "PBEsol relaxation (8 atoms, 75 k-points, 5 steps): 10 s on 4 vCPUs (AMD EPYC).", "PBEsol single point with band energies, 2 runs (8 atoms, 75 k-points): 8 s (bands at 20 k-points) and 10 s (bands at 49 k-points) on 4 vCPUs (AMD EPYC).", "Together these used 2.9 vCPU-minutes."]}}